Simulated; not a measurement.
{"series": "Cu(CH3)* → Cu* + CH3*, on the clean faces of conductors", "what_changes": "the face", "about": "These values are gathered from the members' own records, and the series may have further members that aren't given here. A pair of members is compared in the methods that have both. The methods disagree on it if two put it in opposite orders, each by more than any stated margin, and it's otherwise too close to tell if one is within that margin. Signs are counted likewise. A percentage is null where the mean size is within the margin. Agreement between methods doesn't show that they're right.", "quantities": [{"quantity": "the reaction's energy, in eV", "methods_and_checks": ["Plane-wave PAW DFT. rev-vdW-DF2 made the structures and vibrations, from starts that learned potentials proposed, and r²SCAN+rVV10, optB88-vdW and RPBE are single points on those structures. optB88-vdW is close kin to rev-vdW-DF2, so their agreement shows little, and RPBE has no dispersion, so it binds large fragments too weakly. A star marks what is adsorbed. Each fragment is alone in its cell on a clean face, where a film that grows is crowded and rough. Energies are electronic, with no zero-point energy unless they say so. Against 9 binding energies of H, O and small molecules on Ru, Rh and Ir, derived from measurements, the mean absolute error was 0.33 eV (29% of the mean size) in rev-vdW-DF2, 0.49 (43%) in r²SCAN+rVV10, 0.33 (29%) in optB88-vdW and 0.29 (25%) in RPBE. In rev-vdW-DF2, all of them were too strong. RPBE's error is mostly that of NH₃ and two alkanes, which it binds too weakly or not at all. In rev-vdW-DF2, 7 differences between them of over 0.2 eV (0.61 on average) were 25% off, and 100% had the right sign. So rev-vdW-DF2 missed our pass mark (0.2 eV and 25%, with differences under 50% off and 85% right in sign). Trends between faces are barely tested. No measured case had a halogen, a precursor or a large ligand, or was on Mo or a compound. In all 26 whole reactions that were checked against tabulated enthalpies (of metal halides, carbonyls and RuO₄), all four methods put the way from the gaseous precursor to the film too far uphill, by a mean 1.6 to 1.9 eV a molecule (47% to 57% of the mean size). Their spread doesn't show this error, and how it's shared among the steps is unknown."], "members": [{"member": "Cu(111)", "rev-vdW-DF2": 0.17, "r²SCAN+rVV10": 0.06, "optB88-vdW": 0.22, "RPBE": 0.45}, {"member": "η₂-CuAl(001)", "rev-vdW-DF2": 0.09, "r²SCAN+rVV10": 0.32, "optB88-vdW": 0.0, "RPBE": 0.03}, {"member": "θ-CuAl₂(001)", "note": "Cu* moves distant atoms of the slab by up to 0.63 Å, so its energy may include a change of the face itself.", "rev-vdW-DF2": -0.13, "r²SCAN+rVV10": -0.21, "optB88-vdW": -0.22, "RPBE": -0.04}, {"member": "θ-CuAl₂(101)", "rev-vdW-DF2": -0.26, "r²SCAN+rVV10": -0.24, "optB88-vdW": -0.3, "RPBE": -0.34}], "agreement": {"margin": 0.05, "all methods but RPBE": {"on_each_member's_sign": {"agree": 3, "disagree": 0, "too_close_to_tell": 1}, "on_each_pair's_order": {"agree": 4, "disagree": 1, "too_close_to_tell": 1}}, "all methods": {"on_each_member's_sign": {"agree": 2, "disagree": 0, "too_close_to_tell": 2}, "on_each_pair's_order": {"agree": 4, "disagree": 1, "too_close_to_tell": 1}}, "r²SCAN+rVV10 against rev-vdW-DF2": {"on_each_member's_sign": {"agree": 4, "disagree": 0}, "on_each_pair's_order": {"agree": 4, "disagree": 1, "too_close_to_tell": 1}, "mean_difference": 0.015, "mean_absolute_difference_as_percent_of_the_mean_size": 67.7, "mean_absolute_difference_in_changes_between_members_as_percent_of_their_mean_size": 74.2}, "optB88-vdW against rev-vdW-DF2": {"on_each_member's_sign": {"agree": 3, "disagree": 0, "too_close_to_tell": 1}, "on_each_pair's_order": {"agree": 6, "disagree": 0}, "mean_difference": -0.0425, "mean_absolute_difference_as_percent_of_the_mean_size": 41.5, "mean_absolute_difference_in_changes_between_members_as_percent_of_their_mean_size": 31.1}, "RPBE against rev-vdW-DF2": {"on_each_member's_sign": {"agree": 2, "disagree": 0, "too_close_to_tell": 2}, "on_each_pair's_order": {"agree": 6, "disagree": 0}, "mean_difference": 0.0575, "mean_absolute_difference_as_percent_of_the_mean_size": 78.5, "mean_absolute_difference_in_changes_between_members_as_percent_of_their_mean_size": 81.5}}}, {"quantity": "the barrier, as the rise from the reactants to the highest of them, the top and the products, in eV", "methods_and_checks": ["Plane-wave PAW DFT. rev-vdW-DF2 made the structures and vibrations, from starts that learned potentials proposed, and r²SCAN+rVV10, optB88-vdW and RPBE are single points on those structures. optB88-vdW is close kin to rev-vdW-DF2, so their agreement shows little, and RPBE has no dispersion, so it binds large fragments too weakly. A star marks what is adsorbed. Each fragment is alone in its cell on a clean face, where a film that grows is crowded and rough. Energies are electronic, with no zero-point energy unless they say so. Against 15 barriers of small molecules on Ru, Rh, Ir and NiAl, derived from measurements (three are those of functionals that match molecular beams, one of them RPBE), the mean absolute error was 0.41 eV (46% of the mean size) in rev-vdW-DF2, 0.50 (55%) in r²SCAN+rVV10, 0.35 (39%) in optB88-vdW and 0.16 (18%) in RPBE. On average rev-vdW-DF2 put the 7 from the gas 0.56 eV (77%) too low, the 5 splittings on the surface 0.29 eV (31%) too low and the 3 recombinations 0.28 eV (22%) too high. In rev-vdW-DF2, 29 differences between them of over 0.2 eV (0.87 on average) were 58% off, and 86% had the right sign. So rev-vdW-DF2 missed our pass mark (0.2 eV and 25%, with differences under 50% off and 85% right in sign). RPBE met it. Trends between faces are barely tested. No measured case had a halogen, a precursor or a large ligand, or was on Mo or a silicide. In all 26 whole reactions that were checked against tabulated enthalpies (of metal halides, carbonyls and RuO₄), all four methods put the way from the gaseous precursor to the film too far uphill, by a mean 1.6 to 1.9 eV a molecule (47% to 57% of the mean size). Their spread doesn't show this error, and how it's shared among the steps is unknown."], "members": [{"member": "Cu(111)", "rev-vdW-DF2": 0.51, "r²SCAN+rVV10": 0.49, "optB88-vdW": 0.51, "RPBE": 0.71}, {"member": "η₂-CuAl(001)", "rev-vdW-DF2": 0.64, "r²SCAN+rVV10": 0.79, "optB88-vdW": 0.58, "RPBE": 0.6}, {"member": "θ-CuAl₂(001)", "note": "Cu* moves distant atoms of the slab by up to 0.63 Å, so its energy may include a change of the face itself. On a rigid slab the saddle has no imaginary mode, so its lowest one is left out of the rates.", "rev-vdW-DF2": 0.31, "r²SCAN+rVV10": 0.22, "optB88-vdW": 0.24, "RPBE": 0.48}, {"member": "θ-CuAl₂(101)", "rev-vdW-DF2": 0.03, "r²SCAN+rVV10": 0.07, "optB88-vdW": 0.0, "RPBE": 0.0}], "agreement": {"margin": 0.05, "all methods but RPBE": {"on_each_member's_sign": {"agree": 3, "disagree": 0, "too_close_to_tell": 1}, "on_each_pair's_order": {"agree": 6, "disagree": 0}}, "all methods": {"on_each_member's_sign": {"agree": 3, "disagree": 0, "too_close_to_tell": 1}, "on_each_pair's_order": {"agree": 5, "disagree": 1}}, "r²SCAN+rVV10 against rev-vdW-DF2": {"on_each_member's_sign": {"agree": 3, "disagree": 0, "too_close_to_tell": 1}, "on_each_pair's_order": {"agree": 6, "disagree": 0}, "mean_difference": 0.02, "mean_absolute_difference_as_percent_of_the_mean_size": 20.1, "mean_absolute_difference_in_changes_between_members_as_percent_of_their_mean_size": 38.4}, "optB88-vdW against rev-vdW-DF2": {"on_each_member's_sign": {"agree": 3, "disagree": 0, "too_close_to_tell": 1}, "on_each_pair's_order": {"agree": 6, "disagree": 0}, "mean_difference": -0.04, "mean_absolute_difference_as_percent_of_the_mean_size": 10.7, "mean_absolute_difference_in_changes_between_members_as_percent_of_their_mean_size": 11.8}, "RPBE against rev-vdW-DF2": {"on_each_member's_sign": {"agree": 3, "disagree": 0, "too_close_to_tell": 1}, "on_each_pair's_order": {"agree": 5, "disagree": 1}, "mean_difference": 0.075, "mean_absolute_difference_as_percent_of_the_mean_size": 29.5, "mean_absolute_difference_in_changes_between_members_as_percent_of_their_mean_size": 45.3}}}]}